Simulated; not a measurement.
{"formula": "Pd2Zn2In", "space_group": "P4/mbm", "property": "relaxed structure and formation energy", "method": {"name": "r²SCAN", "program": "dft", "known_error": "On alloys and other crystals with few anions or none in our tests, it missed measured formation enthalpies by 0.05 eV per atom and volumes by 1.5% on average. Its competing phases and elements may have used any of our builds. Put on one zero, their energies agreed within 0.13 meV per atom in nine of ten, but about one magnetic run in fifty ended in another state."}, "notes": ["A learned potential took the relaxation's first steps, and DFT finished it. No distortion of lower symmetry was looked for, except any that an order of spins or orbitals brings, so the crystal may be unstable against one.", "The hull is built from a list of measured and predicted phases of these elements, in the same method. Most of those were relaxed by a learned potential and then loosely by DFT, which in a few left the potential's cell as it was.", "In our tests the cohesive energies of 22 transition metals missed by 0.4 eV per atom on average, and a compound carries its elements' errors in proportion.", "The states at the Fermi level are averaged over about 0.1 eV.", "The formation energy is relative to fcc Pd (ferromagnetic in r²SCAN, unlike the real metal; the moments lower that metal by about 10 meV per Pd atom), hcp Zn and tetragonal In.", "Our list of phases has no other structure of this formula, so none was compared."], "structure": {"cell": {"a": 7.247, "c": 2.976}, "sites": [["Pd", "4g", 0.1701, 0.6701, 0], ["Zn", "4h", 0.3754, 0.8754, 0.5], ["In", "2b", 0, 0, 0.5]], "relaxed_in": "r²SCAN", "before_relaxation": {"source": "a calculated one from the Alexandria database", "space_group": "P4/mbm", "cell": {"a": 7.372, "c": 2.983}, "sites": [["Pd", "4g", 0.171, 0.671, 0], ["Zn", "4h", 0.376, 0.876, 0.5], ["In", "2b", 0, 0, 0.5]]}}, "values": {"formation_energy_eV_per_atom": -0.434, "energy_above_hull_meV_per_atom": 90, "cohesive_energy_eV_per_atom": 3.14, "band_gap_eV": 0.0, "states_at_fermi_level_per_eV_per_atom": 0.32, "unenhanced_sommerfeld_coefficient_mJ_per_K2_per_mol_of_atoms": 0.74, "density_g_per_cm3": 9.74, "volume_Å3_per_atom": 15.63, "magnetic_order": "none", "dimensions_of_bonding": 3, "is_polar": false, "nearest_neighbours_Å": {"Zn–Zn": 2.55, "Pd–Zn": 2.58, "Zn–In": 2.87}, "neighbours": {"Pd": "6 Zn (2 at 2.58 and 4 at 2.62 Å), 2 Pd at 2.98 Å and 4 In at 3.07 Å", "Zn": "3 Zn (1 at 2.55 and 2 at 2.98 Å), 6 Pd (2 at 2.58 and 4 at 2.62 Å) and 2 In at 2.87 Å", "In": "4 Zn at 2.87 Å, 2 In at 2.98 Å and 8 Pd at 3.07 Å"}, "lowest_mixture_of_other_formulas": [{"formula": "PdZn", "space_group": "P4/mmm", "share_of_atoms": 0.4, "formation_energy_eV_per_atom": -0.596, "structure_is_from": "the Materials Project"}, {"formula": "Pd2In3", "space_group": "P-3m1", "share_of_atoms": 0.333, "formation_energy_eV_per_atom": -0.556, "structure_is_from": "the Materials Project"}, {"formula": "PdZn3", "space_group": "I4/mmm", "share_of_atoms": 0.267, "formation_energy_eV_per_atom": -0.376, "structure_is_from": "the Materials Project"}], "energy_above_that_mixture_meV_per_atom": 90}, "notes_on_the_results": {"notes": ["No lower state came from starting with parallel spins."]}, "run_times": {"relaxation_and_ground_state": ["The learned potential PET-MAD, first guess at the structure, which DFT may not use (10 atoms): 18 s on 4 vCPUs (Intel Xeon).", "r²SCAN single point, 5 runs (10 atoms): from 11 s (192 k-points, light settings) to 16 s (192 k-points, spin-polarised, light settings) on 4 vCPUs (Intel Xeon), summing to 66 s.", "r²SCAN relaxation (10 atoms, 252 k-points, 5 steps): 25 s on 4 vCPUs (Intel Xeon).", "r²SCAN relaxation (10 atoms, 550 k-points, 4 steps): 12 s on 16 vCPUs (Intel Xeon).", "r²SCAN single point with band energies (10 atoms, 288 k-points, bands at 160 k-points): 9 s on 16 vCPUs (Intel Xeon).", "Together these used 13 vCPU-minutes."]}}